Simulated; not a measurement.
{"formula": "NiCl2", "space_group": "R-3m", "property": "the electronic and static permittivities, Born charges and optical vibrations at Γ", "method": {"name": "the dielectric response, starting from the crystal as relaxed in r²SCAN0", "program": "our DFT code", "run_in": "PBEsol+U", "as_run": ["Perturbation theory here doesn't take r²SCAN0 with spin, so the crystal was relaxed again in PBEsol+U, with a U of 6.2 eV on Ni. Its cell is then 2.0% larger, and its gap on the k-mesh is 2.91 eV."], "in_general": "Perturbation theory gives the electronic permittivity and Born charges, without dispersion corrections. Where it can't take the ground state's functional, the crystal is relaxed in another. Harmonic vibrations give the ions' part. Against measurements, r²SCAN's electronic permittivity was typically 5% off (HSE06's 2%), at worst 31% high or 66% low, and the top frequency 3%. Across 120 crystals, r²SCAN's static permittivity was typically 4% off below 20, and 21% above. Our DFT code gives the electrons' response and force constants. A repeat uses VASP. Our own scripts take slopes where VASP gives only forces or Berry phases, impose symmetry and sum rules, find the modes, and apply Gonze and Lee's formulas.", "caveats": ["In our tests on other crystals, without a U, PBEsol's electronic permittivity was typically 10% above measurement, and more at narrow gaps."]}, "notes": ["Perturbation theory here doesn't take r²SCAN0 with spin, so the crystal was relaxed again in PBEsol+U, with a U of 6.2 eV on Ni. Its cell is then 2.0% larger, and its gap on the k-mesh is 2.91 eV. In our tests on other crystals, without a U, PBEsol's electronic permittivity was typically 10% above measurement, and more at narrow gaps.", "Our DFT code calculated the response to a field and the vibrations at Γ by perturbation theory in PBEsol+U, for the relaxed crystal, in its magnetic order."], "structure": {"cell": {"a": 3.485, "c": 18.099}, "sites": [["Ni", "3a", 0, 0, 0], ["Cl", "6c", 0, 0, 0.2603]], "relaxed_in": "r²SCAN0", "starting_structure": "a measured one from the Crystallography Open Database"}, "values": {"electronic_permittivity": 3.55, "static_permittivity": 5.1, "refractive_index": 1.884, "birefringence": 0.322, "lowest_optical_vibration_at_Γ_in_cm⁻¹": 167, "highest_vibration_at_Γ_without_the_longitudinal_shift_in_cm⁻¹": 286, "highest_vibration_at_Γ_with_the_longitudinal_shift_in_cm⁻¹": 298}, "notes_on_the_results": {"notes": ["Electronic permittivity ε∞, with the ions held: 3.94 in the plane of a and b and 2.77 along c, with a mean of 3.55. Well below the gap and above the vibrations, the mean gives a refractive index of 1.884, and the birefringence is 0.322, with the lower index for a field along c.", "Born charges in e, as means over directions: Ni +1.76 (principal values +0.90, +2.19 and +2.19), Cl −0.88 (principal values −1.10, −1.10 and −0.45).", "Static permittivity, with the ions free and the cell held: 6.18 in the plane of a and b and 3.00 along c, with a mean of 5.12. Of the 1.57 that the ions add to the mean, 1.49 comes from the vibration at 226 cm⁻¹ (kinetic energy 55% Ni and 45% Cl). The polar vibrations' mean frequency, weighted by what each adds and taken over inverse squares, is 228 cm⁻¹.", "Optical vibrations at Γ, without the longitudinal shift, in cm⁻¹: 167 (×2), 226* (×2), 255, 286*. Those marked * are infrared-active. The lowest one's kinetic energy is 100% Cl, and the highest one's 55% Ni and 45% Cl. With the field that a long polar wave brings, the highest frequency in any direction is 298 cm⁻¹."]}, "run_times": {"this_calculation": ["Our DFT code, PBEsol+U single point (6 atoms, 100 k-points, spin-polarised): 5 s on 4 vCPUs (AMD EPYC).", "Our DFT code, PBEsol+U relaxation, 2 runs (6 atoms, spin-polarised): 30 s (100 k-points, 11 steps) and 36 s (289 k-points, 2 steps) on 4 vCPUs (AMD EPYC).", "Our DFT code, PBEsol+U single point with band energies, 3 runs (6 atoms, 289 k-points, spin-polarised): from 8 s (bands at 11 k-points) to 27 s (bands at 60 k-points) on 4 vCPUs (AMD EPYC), summing to 57 s.", "Our DFT code, PBEsol+U DFPT Γ-point phonons, permittivity and Born charges with their ground state (6 atoms, 128 k-points, 128-point k-mesh for the field's response in a reduced basis, spin-polarised): 57 s on 16 vCPUs (AMD EPYC).", "Together these used 24 vCPU-minutes."]}}